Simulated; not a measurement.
{"material": "amorphous Si₉₂C₈ at 2.266 g/cm³", "family": "covalent amorphous films", "design": {"base": "Si", "second": "C", "second_percent": 8, "third": null, "third_percent": 0, "fourth": null, "fourth_percent": 0, "packing": 96}, "nominal_atomic_percent": {"C": 8.0, "Si": 92.0}, "method": "One cell of this glass, which learned potentials quenched from the melt and DFT then relaxed. One cell's values scatter about the glass's. Springs hindered gas molecules from forming while it was hot, and where there is Si they also hinder any O from bonding to C or H. The density is an input. So fast a quench leaves far more dangling bonds than a real film has, and the composition may really crystallise or unmix. VASP then calculated the cells in r²SCAN+rVV10 at one k-point, without spin. A cell counts as relaxed if no force is over 0.15 eV/Å. A learned potential proposes how the ions follow a strain or a field, and directions in which it slides are pinned. That can leave one cell's modulus a fifth too high. The moduli are Voigt's averages, an upper bound. Neighbours are counted within 0.4 Å of the sum of their covalent radii but not across four-membered rings, and their means are over the atoms other than hydrogen. The mean bond length averages each kind of bond's median, and leaves out bonds to hydrogen. The formation energy is from the elements' crystals and molecules, whose runs had their own cutoff and k-meshes, with no correction. The electrons' responses are plain r²SCAN's. The spectrum is of independent electrons on a finer mesh, with the empty bands raised by HSE06's shift. The index is at 633 nm, from ε∞ in a finite field, with that spectrum's dispersion. A defect's absorption can pull a cell's index below √ε∞.", "check_against_measurements": {"summary": "Against measurements on deposited films, at their measured densities, this method's mean error, and its root-mean-square error in a change, were: Young's modulus 15% high and 31% (9 cases, and 4 with no value); index 31% high and 76% (10 cases, and 7 with no value); dielectric constant κ 4% low and 23% (13 cases, and 1 with no value). Over amorphous materials of all sorts, they were 1% high and 2% for 50 bond lengths, and 1% high and 13% for 53 coordination numbers. The index did no better than predicting no change. No formation energy or thermal conductivity was compared.", "properties": {"Young's modulus": {"bar": "missed, with an error in a change of 31%, against a bar of 22% and 143% for predicting no change", "least_change_taken_as_resolved": "37%"}, "dielectric constant κ": {"bar": "missed, with an error in a change of 23%, against a bar of 15% and 40% for predicting no change", "least_change_taken_as_resolved": "27%"}, "mean bond length": {"bar": "missed, with an error in a change of 2.7% among films, against a bar of 2% and 22% for predicting no change", "least_change_taken_as_resolved": "4%"}, "mean coordination number": {"bar": "missed, with an error in a change of 13% (15% among films), against a bar of 10% and 69% for predicting no change", "least_change_taken_as_resolved": "17%"}}, "failed": {"refractive index": "an error in a change of 76%, against a bar of 3.5% and 18% for predicting no change"}}, "atoms_in_the_cell": {"C": 8, "Si": 92}, "density_g_per_cm3": 2.266, "youngs_modulus_gpa": 119.962, "mean_coordination": 3.96, "mean_bond_length_angstrom": 2.311, "formation_energy_ev_per_atom": 0.299, "pressure_gpa": -2.063, "static_dielectric_constant": 16.674, "refractive_index": 4.257, "bulk_modulus_gpa": 73.653, "shear_modulus_gpa": 48.823, "electronic_dielectric_constant": 15.079, "hse06_gap_between_levels_at_gamma_ev": 0.71, "failures": [], "structure_from_the_learned_potential": {"cubic_cell_side_angstrom": 12.523, "positions_angstrom": {"C": [[9.045, 12.082, 9.913], [10.509, 12.179, 6.171], [9.39, 11.357, 10.943], [8.43, 10.308, 6.826], [10.018, 8.677, 9.522], [0.376, 7.776, 8.146], [11.0, 9.474, 6.687], [8.84, 0.29, 8.833]], "Si": [[5.303, 9.782, 8.706], [8.671, 7.86, 10.641], [11.731, 3.718, 11.056], [8.434, 5.5, 11.174], [5.533, 4.405, 4.022], [10.469, 5.794, 1.884], [8.388, 4.979, 1.004], [10.635, 5.255, 7.752], [5.231, 1.352, 5.443], [10.944, 9.579, 3.357], [11.43, 7.387, 9.314], [6.089, 8.1, 5.347], [9.955, 10.425, 5.458], [4.895, 7.13, 1.503], [3.129, 6.605, 10.258], [9.538, 7.954, 2.332], [2.248, 6.998, 4.31], [12.391, 7.376, 11.485], [4.982, 2.923, 7.222], [10.975, 10.881, 1.375], [12.119, 9.566, 12.346], [12.425, 11.079, 9.153], [8.123, 0.737, 3.006], [1.935, 8.428, 10.986], [3.036, 0.8, 0.9], [6.585, 5.772, 2.391], [1.429, 0.5, 2.632], [10.59, 2.871, 3.941], [5.339, 6.552, 9.49], [6.085, 8.732, 0.263], [4.847, 2.242, 1.315], [4.289, 8.074, 3.674], [9.887, 3.025, 7.11], [11.93, 0.504, 1.271], [1.403, 9.236, 8.839], [4.825, 4.054, 12.178], [6.675, 1.432, 0.112], [2.768, 0.072, 8.514], [1.987, 11.056, 4.084], [3.496, 11.382, 12.179], [4.219, 10.453, 3.429], [1.928, 9.744, 0.345], [0.006, 4.469, 8.928], [8.93, 10.981, 0.207], [6.285, 6.596, 7.29], [8.458, 8.698, 0.344], [12.263, 8.179, 6.367], [6.351, 4.663, 10.481], [3.016, 6.608, 6.569], [4.256, 2.526, 3.603], [1.973, 2.545, 12.362], [1.535, 6.246, 8.426], [9.496, 8.957, 7.707], [1.51, 4.812, 3.285], [7.125, 12.04, 1.262], [5.499, 11.549, 5.184], [7.739, 7.305, 3.756], [6.548, 10.053, 6.663], [9.481, 3.406, 10.787], [8.974, 6.065, 5.241], [11.89, 11.156, 6.964], [3.129, 2.405, 8.495], [8.712, 2.166, 8.912], [11.749, 4.894, 3.701], [8.637, 6.687, 7.428], [5.178, 10.718, 1.205], [6.462, 2.737, 9.063], [0.872, 2.499, 8.072], [10.781, 10.154, 10.447], [0.708, 8.946, 4.307], [8.858, 12.126, 7.087], [11.277, 6.146, 5.625], [0.02, 1.575, 11.685], [3.383, 8.906, 7.512], [5.5, 1.17, 10.559], [7.108, 2.585, 4.204], [1.914, 2.51, 3.958], [8.829, 3.748, 5.187], [11.1, 1.415, 5.752], [0.724, 0.647, 9.615], [3.64, 2.645, 10.749], [1.645, 11.909, 6.334], [0.903, 1.604, 5.929], [4.939, 5.059, 6.222], [7.49, 0.323, 5.216], [6.348, 8.439, 10.401], [10.028, 1.722, 2.015], [3.461, 5.863, 0.03], [12.094, 5.407, 0.157], [8.642, 2.732, 0.36], [1.672, 4.673, 0.94], [4.414, 11.652, 9.924]]}}, "structure_relaxed_by_dft": {"cubic_cell_side_angstrom": 12.523, "positions_angstrom": {"C": [[9.025, 12.08, 9.928], [10.501, 12.201, 6.161], [9.384, 11.358, 10.958], [8.431, 10.296, 6.802], [10.014, 8.684, 9.532], [0.375, 7.759, 8.139], [11.014, 9.482, 6.693], [8.825, 0.283, 8.837]], "Si": [[5.274, 9.781, 8.702], [8.66, 7.863, 10.652], [11.709, 3.696, 11.064], [8.419, 5.502, 11.181], [5.544, 4.412, 4.021], [10.47, 5.761, 1.885], [8.375, 4.963, 1.009], [10.62, 5.272, 7.707], [5.203, 1.355, 5.454], [10.952, 9.579, 3.362], [11.467, 7.434, 9.353], [6.082, 8.118, 5.354], [9.971, 10.42, 5.449], [4.867, 7.125, 1.497], [3.139, 6.562, 10.262], [9.554, 7.935, 2.345], [2.244, 6.994, 4.327], [12.434, 7.371, 11.513], [4.969, 2.941, 7.226], [10.97, 10.846, 1.361], [12.15, 9.571, 12.334], [12.418, 11.094, 9.161], [8.09, 0.744, 3.005], [1.988, 8.416, 10.961], [3.066, 0.78, 0.901], [6.57, 5.775, 2.384], [1.431, 0.502, 2.615], [10.615, 2.866, 3.903], [5.35, 6.577, 9.502], [6.075, 8.719, 0.274], [4.875, 2.245, 1.307], [4.285, 8.07, 3.682], [9.903, 3.041, 7.085], [11.929, 0.473, 1.262], [1.406, 9.24, 8.832], [4.823, 4.056, 12.169], [6.69, 1.407, 0.121], [2.774, 0.135, 8.556], [1.988, 11.075, 4.104], [3.47, 11.347, 12.165], [4.214, 10.452, 3.432], [1.956, 9.683, 0.387], [0.002, 4.475, 8.955], [8.905, 10.928, 0.211], [6.276, 6.617, 7.308], [8.452, 8.644, 0.363], [12.264, 8.18, 6.356], [6.343, 4.663, 10.469], [3.03, 6.636, 6.592], [4.263, 2.53, 3.604], [1.978, 2.516, 12.386], [1.543, 6.22, 8.431], [9.513, 8.984, 7.711], [1.55, 4.812, 3.279], [7.124, 12.004, 1.272], [5.446, 11.549, 5.219], [7.737, 7.316, 3.757], [6.546, 10.061, 6.666], [9.465, 3.416, 10.78], [8.991, 6.071, 5.218], [11.892, 11.181, 6.983], [3.104, 2.482, 8.501], [8.736, 2.172, 8.896], [11.788, 4.867, 3.712], [8.641, 6.731, 7.39], [5.158, 10.713, 1.204], [6.472, 2.734, 9.057], [0.815, 2.482, 8.08], [10.799, 10.175, 10.469], [0.717, 8.954, 4.31], [8.837, 12.119, 7.09], [11.294, 6.142, 5.601], [0.022, 1.569, 11.692], [3.356, 9.026, 7.368], [5.506, 1.175, 10.572], [7.087, 2.588, 4.197], [1.918, 2.507, 3.942], [8.846, 3.744, 5.134], [11.121, 1.427, 5.726], [0.728, 0.645, 9.635], [3.635, 2.635, 10.761], [1.643, 11.927, 6.361], [0.927, 1.621, 5.926], [4.956, 5.072, 6.223], [7.459, 0.306, 5.219], [6.345, 8.465, 10.405], [10.017, 1.695, 2.005], [3.445, 5.856, 0.014], [12.088, 5.381, 0.162], [8.638, 2.718, 0.355], [1.678, 4.649, 0.937], [4.423, 11.67, 9.94]]}}, "run_times": ["melt and quenches on learned NEPs in LAMMPS, and an anneal on PET-MAD-S 1.6, 6 runs (100 atoms): 3,379 to 3,872 s each on 4 vCPUs (AMD EPYC).", "r²SCAN+rVV10 relaxation in VASP, 6 runs (100 atoms): 484 to 2,617 s each on 16 vCPUs (AMD EPYC).", "r²SCAN response to a field in VASP, 3 runs (100 atoms): 2,167 to 4,077 s each on 16 vCPUs (AMD EPYC).", "r²SCAN+rVV10 force constants in VASP, 3 runs (100 atoms): 469 to 745 s each on 16 vCPUs (AMD EPYC, Intel Xeon).", "r²SCAN+rVV10 elastic constants in VASP, 6 runs (100 atoms): 928 to 2,347 s each on 16 vCPUs (AMD EPYC).", "HSE06 levels in VASP, 4 runs (100 atoms): 104 to 173 s each on 16 vCPUs (AMD EPYC).", "r²SCAN optical spectrum in VASP, 4 runs (100 atoms): 641 to 985 s each on 16 vCPUs (AMD EPYC).", "r²SCAN response to a field in VASP, with no result: 256 s on 16 vCPUs (AMD EPYC)."]}